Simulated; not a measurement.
{"property": "XPS core-level shifts at a defect", "host": "wurtzite GaN", "formula": "GaN", "space_group": "P6_3mc", "defect": "Ca on a site of Ga next to a vacancy of N", "symbol": "Ca_Ga–v_N(0)", "charge": 0, "series": ["Core-level shifts of Ca in wurtzite GaN", "Core-level shifts of the host's atoms around a guest on a site of Ga next to a vacancy of N in wurtzite GaN"], "method": "Every value is calculated by DFT, and not measured, in the plane-wave PAW program VASP 6.6.1. The cell has 156 sites, on a lattice from r²SCAN in our DFT code, with one mean-value k-point, a cutoff of 410 eV, a finer grid for the density than usual and the PAW files Ca_sv, Ga_d_GW and N. The start is the lowest state of this charge in an earlier search of many sites, shapes and spins, in r²SCAN and HSE06. Its relaxation is in the meta-GGA r²SCAN, as a closed shell. That state's bonds, charges and core levels are used to choose at most three atoms, within 5.5 Å of the defect. On that structure, r²SCAN, the screened hybrid HSE06 and the GGA PBEsol give each one's binding energy as the difference of two total energies (ΔSCF), without and with a whole core hole. Its electron leaves the cell, the valence electrons relax, and the atoms and the other core electrons are held. The hole has no spin, and there is no spin–orbit coupling. Such an energy holds a constant of the PAW file, so only its shift is given, from a reference in the same supercell. Our own code aligns each cell with the perfect one by its far atoms' core levels, and takes out the potential of a charged defect's images, as Kumagai and Oba's point charges (Phys. Rev. B 89, 195205) in the crystal's calculated static permittivity. Bader charges are from critic2, with the smooth valence density summed in the whole density's basins, so they can differ from all-electron ones. The warm-ups start from neutral atoms' density, which in a charged cell draws a harmless warning from VASP's mixer (BRMIX).", "definitions": "A positive shift is to a higher binding energy. It's that between two peaks of one sample, with one Fermi level, in the limit of few defects. A defect that moves the Fermi level also moves all the peaks together, which isn't counted. A charged defect's own potential is counted, with no screening by free carriers or by a nearby defect of the other sign. The initial-state part is from the Kohn–Sham core level in the ground state, and the screening part is the rest, which is negative where the electrons screen the hole better than at the reference. The final state is the one that an SCF with a closed shell reached, and there are no satellites, widths or intensities. Few atoms lie beside a dilute defect, so a shift doesn't show that its peak could be seen. A small v is a vacancy.", "lab_check": "This method missed its lab check, whose mark was a mean miss of 25%. On 36 shifts of a host's atom with one or two known bonds changed, r²SCAN's mean miss was 0.63 eV, or 56% of the measured shifts' mean size (59% in HSE06 and 52% in PBEsol). Of the 34 that were measured at 0.3 eV or more, it gave 33 the right sign and 1 almost no shift, but it gave the smaller shift of Si–H in silicon the wrong sign. All are lines of O, C, Si, Ge or As, so no metal's line was checked, and none was measured at a lone defect in a bulk crystal. They are of the same bond at a surface, at an interface or in a film, where its strain, screening and charge differ. Our shift was too large in 13 of the 14 where our defect was charged (mostly O–H), and too small in 15 of the 22 where it was neutral. On 6 shifts between two forms of a guest, mostly in heavily doped or implanted samples, r²SCAN's mean miss was 2.55 eV (89%), with every sign right. Most of that miss is from two shifts in SiO₂ between forms of opposite charge, which it made about 2.5 times too large.", "known_error": "In our tests in r²SCAN, a cell about twice as large moved 35 shifts at 16 charged defects by a mean 0.02 eV (1.5% of their mean size) and at most 0.08, and 12 shifts at 6 neutral ones by a mean 0.04 eV (6%) and at most 0.15, at a deep defect in silicon. A cutoff of 600 eV with harder PAW files for the light elements moved 20 shifts by a mean 0.01 eV (0.7%). Like atoms' core levels in the perfect cells differ by up to 0.04 eV, and mostly by under 0.01, so a shift of under 0.1 eV means little. Searching 61 defects again, with three times the random moves, found a lower state at 7 of their 183 stable charges (4%).", "notes": ["Any electrons in the empty site are counted in its neighbours' Bader charges, and can be shared out unevenly among like atoms, so only their sum is reliable."], "lines": [{"line": "Ca 2p", "atom": "Ca1", "which": "the defect's own Ca", "neighbours_in_r²SCAN": "3 N at 2.22 to 2.25 Å", "Bader_charge_in_r²SCAN_e": 1.41, "against": "the line of Ca_Ga(-1) in the same crystal", "shift_eV": {"r²SCAN": 1.06, "HSE06": 1.08, "PBEsol": 1.01}, "agreement_between_methods": "The three methods agree on the sign. They span 0.07 eV, or 7% of their mean size.", "parts_in_r²SCAN_eV": {"initial_state": 1.26, "screening": -0.2}, "alignment_and_images_included_in_r²SCAN_eV": 0.29, "reference_sites_in_r²SCAN": [{"neighbours": "4 N at 2.22 to 2.24 Å", "Bader_charge_e": 1.43}]}, {"line": "N 1s", "atom": "N5", "which": "the N whose bonds the defect changes most, or one of several such, which is on or near a site of its own, 2.2 Å from the nearest part of the defect", "neighbours_in_r²SCAN": "3 Ga at 1.89 to 1.90 Å and 1 Ca at 2.22 Å", "Bader_charge_in_r²SCAN_e": -1.67, "against": "the line of N in the perfect crystal", "shift_eV": {"r²SCAN": -0.91, "HSE06": -0.93, "PBEsol": -0.87}, "agreement_between_methods": "The three methods agree on the sign. They span 0.06 eV, or 7% of their mean size.", "parts_in_r²SCAN_eV": {"initial_state": -1.01, "screening": 0.1}, "alignment_and_images_included_in_r²SCAN_eV": -0.02, "reference_sites_in_r²SCAN": [{"neighbours": "4 Ga at 1.95 Å", "Bader_charge_e": -1.61}]}, {"line": "Ga 2p", "atom": "Ga2", "which": "the Ga whose bonds the defect changes most, or one of several such, which is on or near a site of its own, 1.9 Å from the nearest part of the defect", "neighbours_in_r²SCAN": "3 N at 1.92 to 1.96 Å", "Bader_charge_in_r²SCAN_e": 1.14, "against": "the line of Ga in the perfect crystal", "shift_eV": {"r²SCAN": 0.2, "HSE06": 0.27, "PBEsol": 0.2}, "agreement_between_methods": "The three methods agree on the sign. They span 0.07 eV, or 31% of their mean size.", "parts_in_r²SCAN_eV": {"initial_state": 0.61, "screening": -0.41}, "alignment_and_images_included_in_r²SCAN_eV": -0.02, "reference_sites_in_r²SCAN": [{"neighbours": "4 N at 1.95 Å", "Bader_charge_e": 1.61}]}], "structure_in_r²SCAN": {"shape": "One Ca lies on a 4-fold site of Ga, with 3 N at 2.22 to 2.25 Å. A 4-fold site of N is empty, 1.75 Å from the Ca.", "largest_force_eV_per_Å": 0.03, "triplet_above_the_closed_shell_at_this_structure_and_k_point_eV": 2.4, "nearest_and_most_shifted_atoms": {"columns": "atom, x, y and z (Å from the defect's middle), Bader charge (e), and initial-state shift (eV; Ca 2p, Ga 2p and N 1s) from its own site in the perfect crystal, or for one of the defect's own atoms from its reference", "rows": ["Ca1 0.000 0.836 0.263 +1.41 +1.26", "Ga2 -1.557 -1.812 0.343 +1.14 +0.61", "Ga3 1.555 -1.816 0.345 +1.15 +0.62", "Ga4 0.002 -0.916 -2.245 +1.20 +0.68", "N5 1.775 2.029 -0.324 -1.67 -1.01", "N6 -1.775 2.029 -0.323 -1.67 -1.01", "N7 0.000 1.002 2.502 -1.67 -0.93", "N8 0.000 0.973 -2.757 -1.60 +0.40", "N9 3.133 -0.830 -0.263 -1.60 +0.27", "N10 -3.137 -0.830 -0.266 -1.60 +0.27", "N11 -1.573 -1.749 2.300 -1.59 +0.23", "N12 1.569 -1.751 2.302 -1.59 +0.23", "Ga13 1.643 1.950 -2.215 +1.61 -0.13", "Ga14 -1.645 1.950 -2.214 +1.61 -0.13", "N15 -1.603 -1.776 -2.859 -1.60 +0.23", "N16 1.604 -1.781 -2.859 -1.60 +0.23"]}, "references": {"Ca_Ga(-1)": "One Ca lies on a 4-fold site of Ga, with 4 N at 2.22 to 2.24 Å."}, "primitive_cell_Å": ["3.1839 0.0000 0.0000", "-1.5920 2.7574 0.0000", "0.0000 0.0000 5.1846"], "supercell_matrix": [[3, -1, 1], [-2, -3, 2], [1, -2, -2]], "nearest_image_Å": 12.6}, "run_times": ["r²SCAN relaxation in VASP, with core levels and a triplet's single point, 2 runs (155 to 156 atoms): 1,122 to 1,227 s each on 16 vCPUs (AMD EPYC).", "r²SCAN relaxation of the perfect cell in VASP, with core levels (156 atoms): 701 s on 16 vCPUs (AMD EPYC).", "r²SCAN single point in VASP, and its Bader charges in critic2, 3 runs (155 to 156 atoms): 464 to 605 s each on 16 vCPUs (AMD EPYC, Intel Xeon).", "r²SCAN single points without a core hole and with each, in VASP, from a semilocal warm-up, 4 runs (155 to 156 atoms): 970 to 1,732 s each on 16 vCPUs (AMD EPYC).", "HSE06 single point without a core hole, in VASP, from a semilocal warm-up, 3 runs (155 to 156 atoms): 2,534 to 4,135 s each on 16 vCPUs (AMD EPYC, Intel Xeon).", "HSE06 single point with a core hole, in VASP, from a semilocal warm-up, 6 runs (155 to 156 atoms): 1,786 to 3,435 s each on 16 vCPUs (Intel Xeon).", "PBEsol single points without a core hole and with each, in VASP, from a semilocal warm-up, 4 runs (155 to 156 atoms): 424 to 920 s each on 16 vCPUs (AMD EPYC).", "PBEsol single point without a core hole, in VASP, from a semilocal warm-up (156 atoms): 181 s on 16 vCPUs (Intel Xeon)."]}